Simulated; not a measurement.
{"formula": "NiCr2O4", "space_group": "Fd-3m", "property": "the elastic constants, and the bulk, shear and Young's moduli", "method": {"name": "small strains, starting from the crystal as relaxed in revPBE", "program": "our DFT code", "run_in": "revPBE", "as_run": ["Our DFT code strained the relaxed crystal, in revPBE."], "in_general": "The cell is strained slightly along each independent direction, its atoms are relaxed, and the elastic constants are read from the stresses, in the ground state's own method and magnetic order. The moduli are Hill's means for a dense polycrystal at 0 K. They say how a perfect crystal gives at first, and nothing of when it yields or breaks. Our DFT code, VASP or ABINIT gives the forces and stresses, and our own scripts fit the constants to them. Outside our DFT code they also relax the atoms, and they correct VASP's stress for its cutoff.", "caveats": ["The ground state's runs didn't search the filling of the open d or f shell, so a state of lower energy, perhaps with a gap, may have been missed."]}, "notes": ["Our DFT code strained the relaxed crystal, in revPBE."], "caution": "Some of these results are doubtful; see the notes after them.", "structure": {"origin_choice": 2, "cell": {"a": 8.399}, "sites": [["Ni", "8a", 0.125, 0.125, 0.125], ["Cr", "16d", 0.5, 0.5, 0.5], ["O", "32e", 0.2624, 0.2624, 0.2624]], "relaxed_in": "revPBE", "starting_structure": "a measured one from the Crystallography Open Database"}, "values": {"bulk_modulus_in_GPa": null, "shear_modulus_in_GPa": null, "Young's_modulus_in_GPa": null}, "notes_on_the_results": {"notes": ["Stiffness: no reliable result. A strained cell lies 0.9 meV per atom higher than it would if its stress were linear in the strain, so the stresses give no reliable elastic constants. That can happen where a strain lets an open shell's orbitals or spins settle into another state, or where the crystal is near an instability.", "A linear fit to the stresses all the same gives, in GPa, C₁₁ = 168, C₁₂ = 173, C₄₄ = 42.6 (atoms relaxed under strains of about 2%). By those the crystal would be mechanically unstable. These numbers may be far off, and don't count as results."]}, "run_times": {"this_calculation": ["Our DFT code, revPBE relaxation in a fixed cell for the elastic constants, 3 runs (14 atoms, 12×12×12 k-mesh, spin-polarised): from 10 s (1 step) to 5.2 min (6 steps) on 16 vCPUs, summing to 8.3 min.", "Our DFT code, revPBE single point for the elastic constants (14 atoms, 12×12×12 k-mesh, spin-polarised): 28 s on 16 vCPUs (AMD EPYC).", "Together these used 2.4 vCPU-hours."]}}